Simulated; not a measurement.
{"formula": "Y2Ir3AuGe4", "space_group": "P-4m2", "property": "relaxed structure and formation energy", "method": {"name": "r²SCAN", "program": "dft", "known_error": "On alloys and other crystals with few anions or none in our tests, it missed measured formation enthalpies by 0.05 eV per atom and volumes by 1.5% on average. Its competing phases and elements may have used any of our builds. Put on one zero, their energies agreed within 0.13 meV per atom in nine of ten, but about one magnetic run in fifty ended in another state."}, "notes": ["A learned potential took the relaxation's first steps, and DFT finished it. No distortion of lower symmetry was looked for, except any that an order of spins or orbitals brings, so the crystal may be unstable against one.", "The values with spin–orbit coupling rest on a further run, with no atom moved. All the others leave it out.", "The hull is built from a list of measured and predicted phases of these elements, in the same method. Most of those were relaxed by a learned potential and then loosely by DFT, which in a few left the potential's cell as it was.", "In our tests the cohesive energies of 22 transition metals missed by 0.4 eV per atom on average, and a compound carries its elements' errors in proportion.", "The states at the Fermi level are averaged over about 0.1 eV.", "A label such as Ir1 counts that element's sites, in the structure's order.", "The formation energy is relative to hcp Y (ferromagnetic in r²SCAN, unlike the real metal; the moments lower that metal by about 40 meV per Y atom), fcc Ir, fcc Au and diamond Ge.", "Our list of phases has no other structure of this formula, so none was compared."], "values": {"formation_energy_eV_per_atom": -0.708, "energy_above_hull_meV_per_atom": 77, "cohesive_energy_eV_per_atom": 5.56, "band_gap_eV": 0.0, "states_at_fermi_level_per_eV_per_atom": 0.45, "unenhanced_sommerfeld_coefficient_mJ_per_K2_per_mol_of_atoms": 1.07, "density_g_per_cm3": 11.31, "volume_Å3_per_atom": 18.24, "magnetic_order": "none", "formation_energy_with_spin_orbit_eV_per_atom": -0.707, "band_gap_with_spin_orbit_eV": 0.0, "states_at_fermi_level_with_spin_orbit_per_eV_per_atom": 0.47, "dimensions_of_bonding": 3, "is_polar": false, "nearest_neighbours_Å": {"Ir–Ge": 2.38, "Au–Ge": 2.56, "Y–Ir": 3.21}, "neighbours": {"Y": "6 Ir (4 at 3.21 and 2 at 3.40 Å), 8 Ge (4 at 3.22 and 4 at 3.24 Å) and 2 Au at 3.40 Å", "Ir1": "4 Ge at 2.56 Å, 4 Au at 3.00 Å and 4 Y at 3.40 Å", "Ir2": "5 Ge (1 at 2.38 and 4 at 2.47 Å) and 4 Y at 3.21 Å", "Au": "4 Ge at 2.56 Å, 4 Ir at 3.00 Å and 4 Y at 3.40 Å", "Ge1 and Ge2": "4 Ir at 2.47 Å, 4 Ge at 3.00 Å and 4 Y at 3.22 Å", "Ge3": "3 Ir (1 at 2.38 and 2 at 2.56 Å), 2 Au at 2.56 Å and 4 Y at 3.24 Å"}, "shortest_distances_of_other_pairs_Å": {"Ir–Ir": 3.92}, "lowest_mixture_of_other_formulas": [{"formula": "Y2Ir3Ge5", "space_group": "Ibam", "share_of_atoms": 0.532, "formation_energy_eV_per_atom": -0.78, "structure_is_from": "the Materials Project"}, {"formula": "Y4Ir7Ge6", "space_group": "Im-3m", "share_of_atoms": 0.256, "formation_energy_eV_per_atom": -0.942, "structure_is_by_analogy": true}, {"formula": "YAu3", "space_group": "Pmmn", "share_of_atoms": 0.133, "formation_energy_eV_per_atom": -0.759, "structure_is_from": "the Materials Project"}, {"formula": "Ir4Ge5", "space_group": "P-4c2", "share_of_atoms": 0.079, "formation_energy_eV_per_atom": -0.355, "structure_is_from": "the Materials Project"}], "energy_above_that_mixture_meV_per_atom": 77}, "structure": {"cell": {"a": 4.237, "c": 10.162}, "sites": [["Y", "2g", 0, 0.5, 0.2613], ["Ir", "1a", 0, 0, 0], ["Ir", "2g", 0, 0.5, 0.6246], ["Au", "1b", 0.5, 0.5, 0], ["Ge", "1c", 0.5, 0.5, 0.5], ["Ge", "1d", 0, 0, 0.5], ["Ge", "2g", 0, 0.5, 0.8589]], "relaxed_in": "r²SCAN", "before_relaxation": {"source": "a calculated one from the Alexandria database", "space_group": "P-4m2", "cell": {"a": 4.276, "c": 10.238}, "sites": [["Y", "2g", 0, 0.5, 0.263], ["Ir", "1a", 0, 0, 0], ["Ir", "2g", 0, 0.5, 0.6244], ["Au", "1b", 0.5, 0.5, 0], ["Ge", "1c", 0.5, 0.5, 0.5], ["Ge", "1d", 0, 0, 0.5], ["Ge", "2g", 0, 0.5, 0.8591]]}}, "notes_on_the_results": {"notes": ["No lower state came from starting with parallel or opposed spins."]}, "run_times": {"relaxation_and_ground_state": ["The learned potential PET-MAD, first guess at the structure, which DFT may not use (10 atoms): 12 s on 4 vCPUs (Intel Xeon).", "r²SCAN single point, 8 runs (10 atoms): from 11 s (200 k-points, light settings) to 26 s (196 k-points, spin-polarised, light settings) on 4 vCPUs, summing to 2.4 min.", "r²SCAN single point, 3 runs (20 atoms, spin-polarised, light settings): from 17 s (100 k-points) to 25 s (128 k-points) on 16 vCPUs (AMD EPYC), summing to 61 s.", "r²SCAN relaxation (10 atoms, 200 k-points, 5 steps): 28 s on 4 vCPUs (Intel Xeon).", "r²SCAN single point with band energies (10 atoms, 256 k-points, bands at 126 k-points): 12 s on 16 vCPUs (AMD EPYC).", "r²SCAN single point with density of states (10 atoms, 147 k-points, 1,176-point k-mesh for the density of states): 32 s on 4 vCPUs (Intel Xeon).", "r²SCAN+SOC single point with density of states (10 atoms, 147 k-points, 1,176-point k-mesh for the density of states): 44 s on 16 vCPUs (AMD EPYC).", "Together these used 46 vCPU-minutes."]}}